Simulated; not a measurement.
{"material": "Cu₃Al", "family": "alloyed compounds of solder joints and wire bonds", "design": {"compound": "Cu3Al", "pad_additive": "none", "pad_percent": 40, "solder_additive": "none", "solder_percent": 40}, "formula": "Cu3Al", "started_from": "a structure of the plain compound from a list of calculated crystals, which a learned potential may have relaxed", "space_group_of_that_start": "Pmmn", "method": "r²SCAN, at 0 K, with the cell and atoms relaxed and without spin–orbit coupling", "check_against_measurements": {"summary": "For plain compounds the change of volume passed its check against diffraction, where differences between two missed by 1.6 percentage points (root mean square, 106 crystals), or 2.1 for those of Fe and Co (19). So did an additive's effect on it in alloys without Fe or Co, missing by 0.8 in 10 series. The heat was compared with calorimetry on 52 crystals, and on 11 additions, whose effects it missed by 3.7 kJ for each mole of atoms, against a bar of 2.5, and the energy above rivals is unchecked.", "properties": {"change of volume": {"bar": "missed, with an error in an additive's effect of 1.01 percentage points in alloys with Fe or Co, the only ones that missed, against a bar of 1 and 1.7 for predicting no change", "least_change_taken_as_resolved": "2.2 percentage points"}, "heat of reaction": {"bar": "missed, with an error in a change of 11 kJ for each mole of atoms, against a bar of 8 and 27 for predicting no change", "least_change_taken_as_resolved": "11.1 kJ/mol of atoms"}}}, "warnings": "The compound is in the lowest of the ordered structures that were tried, which isn't always the one that is known, and it may form only when hot or under pressure. Most measured compounds of Cu, Ni, Fe and Co give out more heat than is calculated, so a positive heat needn't mean that one doesn't form. The rivals are the elements and a list of binary compounds, calculated in the same way, with no solid solutions or ternary compounds. Phonons aren't tested.", "volume_change_on_forming_from_the_solid_elements_percent": -4.1, "heat_of_formation_kJ_per_mole_of_atoms": -19.48, "energy_above_its_rivals_kJ_per_mole_of_atoms": -1.47, "rivals_lowest_mixture_by_shares_of_the_atoms": {"Cu": 0.187, "Cu9Al4": 0.813}, "largest_move_of_an_atom_on_relaxing_angstrom": 0.01, "largest_strain_of_the_cells_shape_percent": 0.7, "passes_the_test_of_stability": true, "test_of_stability": "On relaxing, no atom moves by over 0.6 Å and the cell's shape strains by at most 12%. The crystal also lies at most 5 kJ for each mole of atoms above its rivals, or, if the compound without additives already lies above its own rivals, at most 5 kJ more than that.", "volume_cubic_angstrom_per_atom": 12.044, "density_g_per_cm3": 7.501, "structure_before_relaxing": {"cell_angstrom": [[4.2127, 0.0, 0.0], [0.0, 5.1575, 0.0], [0.0, 0.0, 4.5488]], "symbols": ["Al", "Al", "Cu", "Cu", "Cu", "Cu", "Cu", "Cu"], "fractional_positions": [[0.0, 0.0, 0.6622], [0.5, 0.5, 0.3378], [0.0, 0.5, 0.66412], [0.5, 0.0, 0.33588], [0.0, 0.25092, 0.16166], [0.0, 0.74908, 0.16166], [0.5, 0.24908, 0.83834], [0.5, 0.75092, 0.83834]]}, "structure_after_relaxing": {"cell_angstrom": [[4.1872, 0.0, 0.0], [0.0, 5.1368, 0.0], [0.0, 0.0, 4.4795]], "symbols": ["Al", "Al", "Cu", "Cu", "Cu", "Cu", "Cu", "Cu"], "fractional_positions": [[0.0, 0.0, 0.66456], [0.5, 0.5, 0.33544], [0.0, 0.5, 0.66721], [0.5, 0.0, 0.33279], [0.0, 0.25085, 0.16408], [0.0, 0.74915, 0.16408], [0.5, 0.24915, 0.83592], [0.5, 0.75085, 0.83592]]}, "unused_percentage": "Where the design's additive is \"none\", nothing is added, and the percentage beside it has no effect.", "run_times": ["r²SCAN relaxation of the cell, 2 runs (8 atoms): 35 to 47 s each on 16 vCPUs (AMD EPYC).", "r²SCAN bands in the DFT code (8 atoms): 18 s on 16 vCPUs (AMD EPYC)."]}